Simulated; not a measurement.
{"formula": "CoCrF5", "space_group": "Immm", "property": "electric field gradients and quadrupole couplings", "method": {"name": "r²SCAN+U (U = 2.3 eV on Co and 1 eV on Cr)", "program": "dft", "known_error": "In our tests on 74 crystals, none a known magnet or with a U, 83 quadrupole couplings lay typically 10% from the measured ones, but small ones can be far off, and in four salts with nearly degenerate d orbitals Fe's Mössbauer splittings were mostly 1.6 to 3 times too large."}, "notes": ["The gradients are for atoms at rest. Vzz is the tensor's principal value of largest size. A coupling is the size of eQVzz/h, for the isotope's tabulated quadrupole moment Q (Stone, IAEA, INDC(NDS)-0833, 2021). A site's number counts its element's sites in the structure's order.", "The gradients are those of the magnetic state, whose order, uneven filling of the orbitals or slight distortion can give a site a gradient or an asymmetry that the structure's symmetry forbids. Where it makes a site's atoms differ, the largest is given. An NQR line leaves out the hyperfine field of that order, which would split it.", "The remaining notes are on the crystal's structure and ground state.", "In our tests on five chlorides and bromides, the gap in r²SCAN with a U was up to 1.5 eV too narrow. We have tested no fluoride, whose gap may be several eV too narrow.", "r²SCAN+U can choose the wrong magnetic order, or give one to a crystal that really has none."], "caution": "Some of these results are doubtful; see the notes after them.", "values": {"sites": {"Co": {"Vzz_1e21_V_per_m2": 9.93, "asymmetry": 0.37, "Vzz_axis": "along b", "isotope": "59Co", "quadrupole_coupling_size_MHz": 101, "highest_NQR_line_MHz": 21.3}, "Cr": {"Vzz_1e21_V_per_m2": 0.63, "asymmetry": 0.82, "isotope": "53Cr", "quadrupole_coupling_size_MHz": 2.28, "highest_NQR_line_MHz": 1.26}, "F1": {"Vzz_1e21_V_per_m2": 13.1, "asymmetry": 0.19}, "F2": {"Vzz_1e21_V_per_m2": -9.08, "asymmetry": 0.42}, "F3": {"Vzz_1e21_V_per_m2": 13.8, "asymmetry": 0.2}}}, "structure": {"cell": {"a": 3.707, "b": 6.271, "c": 7.643}, "sites": [["Co", "2a", 0, 0, 0], ["Cr", "2c", 0.5, 0.5, 0], ["F", "2d", 0.5, 0, 0.5], ["F", "4h", 0, 0.306, 0.5], ["F", "4i", 0, 0, 0.2513]], "relaxed_in": "r²SCAN+U (U = 2.3 eV on Co and 1 eV on Cr)", "starting_structure": "a calculated one from the Alexandria database"}, "ground_state": {"method": "r²SCAN+U", "program": "dft", "energy_above_hull_meV_per_atom": 68, "magnetic_order": "antiferromagnetic"}, "notes_on_the_results": {"notes": ["By Löwdin's projections, Co's d orbitals hold 7.14 electrons, and dxy + dx²−y² − (dxz + dyz)/2 − dz² is +0.09, with z along the axis of Vzz. These counts move charge from anions to cations, so they compare only between sites with like neighbours, and to about 0.03 electron. A positive imbalance makes Vzz more positive, but uneven p orbitals, which aren't counted, often outweigh it.", "Where the asymmetry is near 1, Vzz's sign and axis say little.", "The remaining notes are on the crystal's structure and ground state.", "Another structure of this formula, one built by analogy in space group C2/c, lies 7 meV per atom below the crystal.", "The electrons with a U may settle in several states, and this is the lowest that a search found in this cell."]}, "run_times": {"this_property": ["r²SCAN+U single point with electric field gradients (14 atoms, 250 k-points, spin-polarised): 17 s on 16 vCPUs (AMD EPYC).", "r²SCAN+U single point (14 atoms, 250 k-points, spin-polarised): 24 s on 16 vCPUs (AMD EPYC).", "Together these used 11 vCPU-minutes."]}}